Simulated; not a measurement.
{"formula": "ZnSnAsP", "space_group": "R3m", "property": "piezoelectric response", "method": {"name": "r²SCAN, from the Berry phases and stresses of strained cells, the Born charges and the vibrations at Γ, at 0 K", "program": "dft", "known_error": "In our tests of r²SCAN on three crystals like wurtzite, d₃₃ was 2 to 20% from the measured one, and a soft crystal's coefficients, or those whose electrons' and atoms' parts largely cancel, can be much further off."}, "notes": ["The coefficients are the independent ones of one domain, in Voigt's notation, with x along a and y in the plane of a and b. e is for a held strain, and d for a free crystal. Both change sign in the inverted crystal.", "The values leave out spin–orbit coupling."], "caution": "Some of these results are doubtful; see the notes after them.", "structure": {"cell": {"a": 4.062, "c": 20.121}, "sites": [["Zn", "3a", 0, 0, 0], ["Sn", "3a", 0, 0, 0.4767], ["As", "3a", 0, 0, 0.8699], ["P", "3a", 0, 0, 0.3538]], "relaxed_in": "r²SCAN", "starting_structure": "a calculated one from the Alexandria database"}, "values": {"largest_longitudinal_e_C_per_m2": null, "largest_longitudinal_d_pC_per_N": null, "largest_shear_d_pC_per_N": null, "size_of_hydrostatic_d_pC_per_N": null, "largest_longitudinal_g_mV_m_per_N": null, "largest_thickness_coupling_k2_percent": null, "largest_shear_thickness_coupling_k2_percent": null, "largest_clamped_film_e31f_C_per_m2": null, "largest_harvesting_figure_GPa": null, "e_C_per_m2": null, "d_pC_per_N": null}, "ground_state": {"method": "r²SCAN", "program": "dft", "energy_above_hull_meV_per_atom": 39, "magnetic_order": "none"}, "notes_on_the_results": {"notes": ["The numbers that follow are only as calculated, and are too unsure to count as results. In r²SCAN the least direct gap is only 0.24 eV, under our limit of 0.3 eV, below which the response to a field may not be converged.", "Piezoelectric stress coefficients, with x along a and y in the plane of a and b: e₁₅ = −0.13, e₂₂ = −0.07, e₃₁ = −0.01 and e₃₃ = 0.48 C/m². Strain coefficients, for a free crystal, as calculated but too unsure to count: d₁₅ = −4.5, d₂₂ = −0.3, d₃₁ = −0.8 and d₃₃ = 4.6 pC/N.", "Elastic constants, with the atoms free and no field: C₁₁ = 128, C₁₂ = 41.5, C₁₃ = 27.3, C₃₃ = 114, C₄₄ = 28.1 and C₁₄ = −9.2 GPa.", "The longitudinal e is largest in size along c, at +0.48 C/m². Of that, +0.85 comes from the electrons with the atoms held, and −0.37 from the atoms' shifts, to which the vibration at 331 cm⁻¹ (80% P and 20% Sn, by kinetic energy) gives −0.62.", "A plate's most nearly longitudinal thickness vibration has a coupling k² of up to 1.4%, with the plate's normal along c. Along it, the static permittivity with the cell held is 16.2, and the stiffness against stretching is 114 GPa. A shear thickness vibration's k² is up to 0.8%, with the normal along (x, y, z) = (0.00, 0.57, 0.82). Its motion is along (x, y, z) = (0.00, 0.80, −0.60), with an e of 0.24 C/m² in size and a stiffness at zero field of 47.6 GPa. The static permittivity along that normal is 16.0.", "In a film that its substrate holds in the plane, the transverse coefficient e₃₁,f, which is the charge on its faces for a stretch in the plane, is up to 0.29 C/m² in size, with the film's normal along (x, y, z) = (0.00, −0.84, 0.54). With that normal, e₃₁,f is +0.29 C/m² for a stretch along (x, y, z) = (0.00, 0.54, 0.84), against −0.07 for one across that. Of the +0.29, +0.79 comes from the electrons with the atoms held, and −0.50 from the atoms' shifts, to which the vibration at 215 cm⁻¹ (62% As and 38% Sn, by kinetic energy) gives −0.41. The harvesting figure e₃₁,f²/ε is up to 0.60 GPa, with the normal along (x, y, z) = (0.00, −0.84, 0.54), where the film's relative permittivity is 15.8.", "In size, the largest longitudinal d is 4.6 pC/N, along c. The largest voltage coefficient g of a plate with electrodes on its faces, which is d over the free crystal's permittivity, both along its normal, is 31.5 mV m/N, along c. The largest shear coefficient of any cut is 5.3 pC/N in size, with the field along (x, y, z) = (0.00, 0.52, 0.86), and the shear in a plane that contains the field. The hydrostatic coefficient, which is the polarisation that an equal pressure on all sides gives, is 3.0 pC/N in size. For a field along the polar axis, in whichever sense gives the larger result, the least of the three principal strain coefficients is −0.8 pC/N. That is no further from zero than its error of 0.8 pC/N, so its sign isn't settled.", "A run warned that its k-mesh is coarse for the Berry phase, since the states at two neighbouring points overlap by only 0.78. So e and the figures that follow from it may be off, by an amount that we haven't tested.", "The remaining notes are on the crystal's structure and ground state.", "In r²SCAN, a gap as narrow as this crystal's is often half the real one, or less."]}, "run_times": {"this_property": ["r²SCAN DFPT Γ-point phonons, permittivity and Born charges with their ground state (4 atoms, 500 k-points, 5,324-point k-mesh for the density and further k-points of its own for the field's response): 70 s on 16 vCPUs (AMD EPYC).", "r²SCAN single point with Berry-phase polarisation, 5 runs (4 atoms, 11×11×11 k-mesh): 14 to 43 s each on 4 vCPUs (AMD EPYC), summing to 3.0 min.", "Together these used 31 vCPU-minutes."]}}